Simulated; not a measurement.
{"formula": "Tl2InNpI6", "space_group": "R3", "property": "effective masses", "method": {"name": "r²SCAN+rVV10 without spin–orbit coupling or phonons, as the bare bands' conductivity masses, averaged over each edge's carriers at 300 K", "program": "The DFT code and BoltzTraP2 26.3.1", "known_error": "We have no test on magnets or on bands as narrow as its electrons', whose masses depend strongly on the functional, and whose real carriers often hop as small polarons."}, "notes": ["A carrier's mass is the harmonic mean over directions.", "The distance to the next band is the least at one k-point, among the states within 0.1 eV of the edge.", "A density-of-states mass is that of one band with both spins which would hold as many carriers.", "The moments are held in their order, which a real crystal may have lost at 300 K. Another order, even of nearly the same energy, can halve or double a heavy mass.", "Values are capped at 50 mₑ. A heavier mass is only rough, and the interpolation's noise can make it far too light.", "In reality an actinide's 5f bands are much changed by spin–orbit coupling and by correlation, which are left out, so the figures for any edge that is made of them are only a rough guide.", "Coordinates of k are in the reciprocal axes of the conventional cell.", "The remaining notes are on the crystal's structure and ground state.", "A partly filled 5f shell has several states in r²SCAN, and a calculation can end in one that is up to 0.1 eV per atom above the lowest, with another gap and another ranking of the magnetic orders.", "The ground state's moments on neptunium are the spins alone, without the orbital moments that spin–orbit coupling brings. The real moments on neptunium, and their order, may be quite different, or they may vanish.", "r²SCAN puts the filled 5f levels of neptunium too high and the empty ones too low, so the real gap may be much wider than r²SCAN's, as it was by 1.5 to 2 eV in our tests of three dioxides.", "r²SCAN+rVV10 can choose the wrong magnetic order, or give one to a crystal that really has none."], "caution": "Some of these results are doubtful; see the notes after them.", "structure": {"cell": {"a": 8.593, "c": 21.483}, "sites": [["Tl", "3a", 0, 0, 0], ["Tl", "3a", 0, 0, 0.4805], ["In", "3a", 0, 0, 0.1992], ["Np", "3a", 0, 0, 0.6875], ["I", "9b", 0.0127, 0.3947, 0.4352], ["I", "9b", 0.0492, 0.6702, 0.2639]], "relaxed_in": "r²SCAN+rVV10", "starting_structure": "a calculated one from the Alexandria database"}, "values": {"electron_mass_mₑ": "over 50", "electron_masses_by_direction_mₑ": {"in the ab plane": "over 50", "along c": "over 50"}, "electron_density_of_states_mass_mₑ": 18, "effective_density_of_conduction_states_at_300_K_per_cm3": 2e+21, "conduction_bottom_at": "zone-boundary point k = (0, 0.5, 1)", "distance_to_the_next_conduction_band_of_its_spin_eV": 0.04, "distance_to_the_conduction_bottom_of_the_other_spin_eV": 0.77, "hole_mass_mₑ": 0.95, "hole_masses_by_direction_mₑ": {"in the ab plane": 0.78, "along c": 1.7}, "hole_density_of_states_mass_mₑ": 0.54, "effective_density_of_valence_states_at_300_K_per_cm3": 1e+19, "valence_top_at": "zone-boundary point k = (0, 0, 1.5)", "distance_to_the_next_valence_band_of_its_spin_eV": 0.25, "distance_to_the_valence_top_of_the_other_spin_eV": 0.39}, "ground_state": {"method": "r²SCAN+rVV10", "program": "dft", "energy_above_hull_meV_per_atom": null, "magnetic_order": "ferromagnetic", "kind_of_order_is_decided_in_this_method": false}, "notes_on_the_results": {"notes": ["The conduction band comes within 0.02 eV of its bottom at the zone-boundary point k = (0, 0, 1.5) too.", "Electrons, whose edge lies at the zone-boundary point k = (0, 0.5, 1): 140 mₑ in the ab plane and 86 along c, with a harmonic mean of 110. Their band comes within 0.02 eV of that edge at the zone-boundary point k = (0, 0, 1.5), where the gap counts as direct. Their density-of-states mass, that of one band with both spins which would hold as many carriers as all their valleys do, is 18.2 mₑ. At the edge's own wavevector, the next band of its spin lies 0.04 eV higher. Among the states within 0.1 eV of the edge, that vertical distance is no smaller. The other spin's edge lies about 0.77 eV higher.", "HSE06 puts the conduction bottom at zone-boundary point k = (0.5, 0, 0.5), so the electrons' masses may differ from these.", "The gap of these bands, 1.65 eV, is well under HSE06's, 2.82, so their edges may be other states than the real ones, or have other shapes.", "The remaining notes are on the crystal's structure and ground state.", "The magnetic order is undecided, since the lowest states are too close to rank with confidence.", "The magnetic order is in doubt, since the runs that ranked the orders may have filled the orbitals differently.", "Two rougher runs on one structure, from the same starting spins, ended 60 meV per atom apart, probably in different states of the electrons, so the differences between the crystal's magnetic orders are in doubt."]}, "run_times": {"this_property": ["r²SCAN+rVV10 single point with band energies, 6 runs (10 atoms, 98 k-points, spin-polarised): from 5.0 min to 13 min (both of those: bands at 320 k-points) on 16 vCPUs, summing to 53 min.", "BoltzTraP2, band interpolation and Boltzmann transport (10 atoms, 8 bands, 184 irreducible k-points): 5 s on 4 vCPUs (AMD EPYC).", "Together these used 14 vCPU-hours."]}}